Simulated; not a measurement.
{"formula": "CsPbSeF", "space_group": "R-3m", "property": "effective masses", "method": {"name": "r²SCAN+rVV10 without spin–orbit coupling or phonons, as the bare bands' conductivity masses, averaged over each edge's carriers at 300 K", "program": "The DFT code and BoltzTraP2 26.3.1", "known_error": "Without spin–orbit coupling, masses in compounds of Tl, Pb, Bi, Po or At can be far off, and in our tests on two lead chalcogenides were about four times the measured ones or more."}, "notes": ["A carrier's mass is the harmonic mean over directions.", "The distance to the next band is the least at one k-point, among the states within 0.1 eV of the edge.", "Spin–orbit coupling on its heavy atoms can change the masses markedly.", "Values are capped at 50 mₑ. A heavier mass is only rough, and the interpolation's noise can make it far too light.", "Coordinates of k are in the reciprocal axes of the conventional cell.", "The remaining notes are on the crystal's structure and ground state.", "Without spin–orbit coupling, the gap in r²SCAN+rVV10 of a compound of Pb, Bi or Po can be far wider than the real one, as it is in PbTe and Bi₂Te₃.", "With spin–orbit coupling a gap in r²SCAN+rVV10 is usually too narrow, so it needn't be nearer the real one than the gap without."], "structure": {"cell": {"a": 5.142, "c": 32.846}, "sites": [["Cs", "6c", 0, 0, 0.124], ["Pb", "6c", 0, 0, 0.2892], ["Se", "6c", 0, 0, 0.3829], ["F", "6c", 0, 0, 0.2128]], "relaxed_in": "r²SCAN+rVV10", "starting_structure": "a calculated one from the Alexandria database"}, "values": {"electron_mass_mₑ": 1.2, "electron_masses_by_direction_mₑ": {"in the ab plane": 0.81, "along c": "over 50"}, "electron_density_of_states_mass_mₑ": 6.5, "effective_density_of_conduction_states_at_300_K_per_cm3": 4.1e+20, "conduction_bottom_at": "near k = (0.13, 0.12, 0.75)", "distance_to_the_next_conduction_band_eV": 0.35, "hole_mass_mₑ": 0.92, "hole_masses_by_direction_mₑ": {"in the ab plane": 0.62, "along c": 28}, "hole_density_of_states_mass_mₑ": 3.9, "effective_density_of_valence_states_at_300_K_per_cm3": 1.9e+20, "valence_top_at": "near k = (0.25, 0.38, 1)", "distance_to_the_next_valence_band_eV": 0.01}, "ground_state": {"method": "r²SCAN+rVV10", "program": "dft", "energy_above_hull_meV_per_atom": 90, "magnetic_order": "none"}, "notes_on_the_results": {"notes": ["Electrons, whose edge lies at a point near k = (0.13, 0.12, 0.75): 0.81 mₑ in the ab plane and 110 along c, with a harmonic mean of 1.20. Their density-of-states mass, with all bands and valleys, is 6.46 mₑ. At the edge's own wavevector, the next band lies 0.68 eV higher. Among the states within 0.1 eV of the edge, that vertical distance falls to about 0.35 eV."]}, "run_times": {"this_property": ["r²SCAN+rVV10 single point with band energies, 2 runs (8 atoms, 49 k-points): 9 s (bands at 2 k-points) and 25 s (bands at 35 k-points) on 4 vCPUs (Intel Xeon).", "r²SCAN+rVV10 single point with band energies, 5 runs (8 atoms, 49 k-points): from 8 s (bands at 193 k-points) to 16 s (bands at 320 k-points) on 16 vCPUs, summing to 64 s.", "BoltzTraP2, band interpolation and Boltzmann transport (8 atoms, 4 bands, 571 irreducible k-points): 31 s on 4 vCPUs (AMD EPYC).", "Together these used 21 vCPU-minutes."]}}